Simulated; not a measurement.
{"formula": "CH6MnN10", "space_group": "P2_1/c", "property": "magnetocrystalline anisotropy and orbital moments", "method": {"name": "r²SCAN with spin–orbit coupling, in the projected form, by second variation, without the spins' canting", "program": "dft", "known_error": "On insulators with first-row d³ or high-spin d⁵ ions in our tests, it missed the measured anisotropy by up to 0.35 meV per magnetic atom. On eight of those in the DFT code, second variation missed by up to 0.13 meV, which was half of that crystal's measured value, and gave the wrong sign for one with a tiny anisotropy. r²SCAN has no unique form for spins that can tilt. On 60 random magnets with small cells, in the DFT code but with older PAW data and coarser k-meshes, the spin–orbit part in its multicollinear form, which we trust less, differed from the projected form's by a median of 21%, and had the other sign for 6."}, "notes": ["The anisotropy is for 0 K, and includes the dipolar energy.", "The remaining notes are on the crystal's structure and ground state.", "r²SCAN makes azides too stable beside N₂. So an azide can seem stable though the real one would release energy by giving off N₂.", "Without a U, the gap in r²SCAN+rVV10 of a compound with moments on an open d shell can be several times too narrow.", "r²SCAN+rVV10 can choose the wrong magnetic order, or give one to a crystal that really has none."], "caution": "The crystal's structure or ground state is in some doubt; see the notes after the results.", "structure": {"cell": {"a": 8.789, "b": 7.275, "c": 12.279, "beta": 103.11}, "sites": [["Mn", "4e", 0.2286, 0.2438, 0.1775], ["C", "4e", 0.3045, 0.7146, 0.9491], ["N", "4e", 0.0205, 0.0894, 0.1918], ["N", "4e", 0.0266, 0.54, 0.2312], ["N", "4e", 0.0746, 0.0134, 0.655], ["N", "4e", 0.1626, 0.197, 0.0007], ["N", "4e", 0.1916, 0.7373, 0.5179], ["N", "4e", 0.23, 0.21, 0.9288], ["N", "4e", 0.2978, 0.2208, 0.857], ["N", "4e", 0.3673, 0.5049, 0.692], ["N", "4e", 0.4202, 0.0802, 0.6615], ["N", "4e", 0.4743, 0.543, 0.7651], ["H", "4e", 0.0975, 0.6687, 0.4706], ["H", "4e", 0.1495, 0.6491, 0.0522], ["H", "4e", 0.2454, 0.6532, 0.5835], ["H", "4e", 0.2476, 0.6243, 0.8815], ["H", "4e", 0.3424, 0.6595, 0.4152], ["H", "4e", 0.4041, 0.6459, 0.0019]], "relaxed_in": "r²SCAN+rVV10", "starting_structure": "a measured one from the Crystallography Open Database"}, "values": {"anisotropy_constant_MJ_per_m3": 0.024, "anisotropy_energy_meV_per_magnetic_atom": 0.029, "easy_axis": "[304]", "hard_axis": "b", "direction_is_clear_of_the_known_error": false}, "ground_state": {"method": "r²SCAN+rVV10", "program": "dft", "energy_above_hull_meV_per_atom": 301, "magnetic_order": "antiferromagnetic"}, "notes_on_the_results": {"notes": ["In the calculated order, spins are opposed in all of the Mn–Mn pairs at 5.94 Å and in all at 5.98 Å. The real crystal's pattern can be another.", "Spin–orbit coupling is added to the collinear state by second variation. In r²SCAN the spin moments within atomic spheres are Mn ±4.04 μB. Without spin–orbit coupling, and on a rough k-mesh, the gap is about 2.8 eV.", "The easiest direction comes out as [304]. Spins along [4 0 −1] cost 0.0290 meV per magnetic atom more, and along b, the hardest, 0.0365. The barrier between the first two is K = 0.0243 MJ/m³. K is less than semilocal functionals usually miss by in an insulator, so which direction is easier isn't settled.", "In meV per magnetic atom, the energy along [4 0 −1] less that along [304] is made of +0.0234 from spin–orbit coupling in second variation and +0.0056 from the dipolar fields between the atoms (without a sample's shape). Half the change in each element's spin–orbit energy is Mn +0.0218, C +0.0000, N +0.0018, H +0.0000. That splits what two elements cause together equally between them, and would add up to the first part if second order were exact.", "Orbital moments projected on orthogonalised (Löwdin) atomic orbitals are all under 0.002 μB.", "The dipolar part is summed over the spin density of the run without spin–orbit coupling. It leaves out each atom's field on itself, taking an atom to be all the points that lie nearest to it. With touching spheres as the atoms, it would be +0.0043 meV per magnetic atom, in place of +0.0056.", "In its projected form, r²SCAN sees the spin density only along the direction that is being tested, so a tilt of the spins away from that direction has no exchange field. Symmetry lets the spins cant when they lie along some of these directions. The projected form leaves out the energy of that canting, which can exceed the whole anisotropy, and reverse its sign. Second variation in the multicollinear form, which includes canting but can also give an ion a false anisotropy, above all one of spin ½, would make the whole energy along [4 0 −1] less that along [304] +0.0397 meV per magnetic atom, in place of +0.0290.", "The finest k-mesh has 96 points, with a smearing of 0.05 eV. The directions are compared by their free energies at that smearing. The PAW data and the cutoff, of 561 eV, are the defaults of the DFT code.", "The remaining notes are on the crystal's structure and ground state.", "Its volume ends 7% smaller than in the measured structure from which it began."]}, "run_times": {"this_property": ["r²SCAN single point (72 atoms, 12 k-points, spin-polarised): 18 s on 8 vCPUs (Intel Xeon).", "NumPy and SciPy, dipolar sum over the spin density: 54 s on 8 vCPUs (Intel Xeon).", "r²SCAN single point with force-theorem magnetic anisotropy, continued from the converged state, 3 runs (72 atoms, 12 k-points, spin-polarised): from 55 s to 4.0 min (96-point k-mesh for the non-self-consistent bands) on 8 vCPUs (Intel Xeon), summing to 7.9 min.", "Together these used 73 vCPU-minutes."]}}